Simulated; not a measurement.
{"formula": "Yb2HfH8", "space_group": "Imm2", "property": "Bader charges", "method": {"name": "r²SCAN, with Bader's analysis of the density", "program": "our DFT code", "known_error": "In our tests on over 100 crystals, our DFT code's and VASP's mean charges of an element differed by 0.01 e in the median, and by about 0.3 e at most, in perchlorates, where our DFT code's match a calculation with all the electrons."}, "notes": ["Sites are numbered by element in the order of the structure's list, and are given only where an element's atoms differ by 0.05 e or more.", "A Bader charge is not an oxidation state: in a salt it's usually smaller, and in an alloy it also counts how the atoms share the space.", "Our own script averages the atoms' charges, and gives any maximum of the density on a bond between two like atoms of a non-metal or metalloid to those atoms.", "The values leave out spin–orbit coupling.", "The remaining notes are on the crystal's structure and ground state.", "r²SCAN binds trivalent Yb too weakly, by about 0.6 eV for each Yb atom beyond its usual error, and divalent YbCl₂ by 0.4, in our tests against measurement.", "r²SCAN puts ytterbium's filled 4f states too high, so the real gap may be much wider than r²SCAN's.", "With spin–orbit coupling a gap in r²SCAN is usually too narrow, so it needn't be nearer the real one than the gap without."], "values": {"mean_charges_e": {"Yb": 1.52, "Hf": 2.01, "H": -0.63}, "charges_of_unlike_sites_e": {"H1": -0.63, "H2": -0.57, "H3": -0.66}, "mean_basin_volumes_Å3": {"Yb": 14.3, "Hf": 12.6, "H": 7.0}}, "structure": {"cell": {"a": 5.056, "b": 10.359, "c": 3.709}, "sites": [["Yb", "4d", 0, 0.325, 0], ["Hf", "2a", 0, 0, 0.1149], ["H", "4c", 0.2545, 0, 0.4999], ["H", "4d", 0, 0.1622, 0.4339], ["H", "8e", 0.241, 0.3603, 0.4937]], "relaxed_in": "r²SCAN", "starting_structure": "a guess, made by putting other elements into another crystal's structure, and relaxing or resizing it with learned potentials"}, "ground_state": {"method": "r²SCAN", "program": "our DFT code", "energy_above_hull_meV_per_atom": 0, "magnetic_order": "none"}, "notes_on_the_results": {"notes": ["The remaining notes are on the crystal's structure and ground state.", "Spin–orbit coupling takes the ground state's density of states at the Fermi level from 0.00 to 0.54 per eV per atom."]}, "run_times": {"this_property": ["Our DFT code, r²SCAN single point with Bader charges (11 atoms, 432 k-points): 19 s on 4 vCPUs (AMD EPYC)."]}}